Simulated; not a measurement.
{"formula": "Au6GaAl", "space_group": "I4/mmm", "property": "Mössbauer parameters", "of": {"nucleus": "197Au"}, "method": {"name": "r²SCAN", "program": "dft", "known_error": "Those of linear gold(I) were 11 to 38% too small, and those of square-planar gold(III) up to 1.9 mm/s off, most of all where the measured one is near zero."}, "notes": ["Spin–orbit coupling is left out, which can move the gradients at and beside Au. In our tests it moved some heavy elements' by next to nothing, and Bi's in Bi₂Se₃ by over half."], "caution": "Some of these results are doubtful; see the notes after them.", "structure": {"cell": {"a": 4.967, "c": 11.201}, "sites": [["Au", "4e", 0, 0, 0.2552], ["Au", "8g", 0, 0.5, 0.1212], ["Ga", "2a", 0, 0, 0], ["Al", "2b", 0, 0, 0.5]], "relaxed_in": "r²SCAN", "starting_structure": "a calculated one from the Alexandria database"}, "values": {"sites": {"Au1": {"isomer_shift_mm_per_s": null, "quadrupole_splitting_mm_per_s": 0.09, "Vzz_1e21_V_per_m2": 0.87, "asymmetry": 0, "Vzz_axis": "along c (along its bonds to Al and Ga)"}, "Au2": {"isomer_shift_mm_per_s": null, "quadrupole_splitting_mm_per_s": -2.03, "Vzz_1e21_V_per_m2": -19.0, "asymmetry": 0.19, "Vzz_axis": "along c (towards a neighbouring Au)"}}}, "ground_state": {"method": "r²SCAN", "program": "dft", "energy_above_hull_meV_per_atom": 80, "magnetic_order": "none"}, "notes_on_the_results": {"notes": ["The parameters are for atoms at rest. Velocities are for the γ ray of 77.3 keV. The splitting has the sign of eQVzz, for the ground level's tabulated quadrupole moment Q of +547 mb (Stone, IAEA, INDC(NDS)-0833, 2021). A site's number counts its element's sites in the structure's order.", "At Au1 the isomer shift comes out as +0.12 mm/s.", "At Au1, a coarser mesh of k-points changes the quadrupole splitting by 0.02 mm/s.", "At Au2 the isomer shift comes out as +1.45 mm/s.", "By Löwdin's projections in the DFT code, Au1's d orbitals hold 9.73 electrons, and dxy + dx²−y² − (dxz + dyz)/2 − dz² is +0.05, with z along the axis of Vzz; Au2's d orbitals hold 9.68 electrons, and dxy + dx²−y² − (dxz + dyz)/2 − dz² is 0.00, with z along the axis of Vzz. These counts move charge from anions to cations, so they compare only between sites with like neighbours, and to about 0.03 electron. A positive imbalance makes Vzz more positive, but uneven p orbitals, which aren't counted, often outweigh it.", "The isomer shift is against a source in Pt, from the density at the nucleus by a straight line that is fitted to the measured shifts of 12 sites. It misses those by nearly a fifth of their range, so the shift isn't given as a value.", "The remaining notes are on the crystal's structure and ground state.", "The crystal's relaxation began in space group Fmmm with 8 atoms in the primitive cell, and ended within 0.03 Å of the higher symmetry of space group I4/mmm."]}, "run_times": {"this_property": ["r²SCAN single point with electric field gradients (8 atoms, 3,200 k-points): 73 s on 4 vCPUs (Intel Xeon).", "r²SCAN single point with electric field gradients on a coarser k-mesh as a check (8 atoms, 1,600 k-points): 51 s on 4 vCPUs (Intel Xeon).", "r²SCAN single point (8 atoms, 600 k-points): 15 s on 4 vCPUs (AMD EPYC).", "Together these used 9.3 vCPU-minutes."]}}